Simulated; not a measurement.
{"formula": "K2PdCl2F4", "space_group": "I4/mmm", "property": "effective masses", "method": {"name": "r²SCAN without spin–orbit coupling or phonons, as the bare bands' conductivity masses, averaged over each edge's carriers at 300 K", "program": "The DFT code and BoltzTraP2 26.3.1"}, "notes": ["A carrier's mass is the harmonic mean over directions.", "The distance to the next band is the least at one k-point, among the states within 0.1 eV of the edge.", "Spin–orbit coupling splits a degenerate valence top, and can make the holes' density-of-states mass lighter.", "Coordinates of k are in the reciprocal axes of the conventional cell.", "The remaining notes are on the crystal's structure and ground state.", "In our tests on compounds of Rh, Ir, Pd, Pt or Au with oxygen or a halogen, the gap in r²SCAN was typically 30 to 50% narrower than HSE06's, which may itself be too wide."], "caution": "Some of these results are doubtful; see the notes after them.", "structure": {"cell": {"a": 6.454, "c": 8.139}, "sites": [["K", "4d", 0, 0.5, 0.25], ["Pd", "2a", 0, 0, 0], ["Cl", "4e", 0, 0, 0.2824], ["F", "8h", 0.2113, 0.2113, 0]], "relaxed_in": "r²SCAN", "starting_structure": "a calculated one from the Alexandria database"}, "values": {"electron_mass_mₑ": 0.74, "electron_masses_by_direction_mₑ": {"in the ab plane": 2.0, "along c": 0.32}, "electron_density_of_states_mass_mₑ": 1.0, "effective_density_of_conduction_states_at_300_K_per_cm3": 2.6e+19, "conduction_bottom_at": "zone-boundary point k = (0, 0, 1)", "distance_to_the_next_conduction_band_eV": 0.88, "hole_mass_mₑ": 3.3, "hole_masses_by_direction_mₑ": {"in the ab plane": 3.9, "along c": 2.5}, "hole_density_of_states_mass_mₑ": 6.1, "effective_density_of_valence_states_at_300_K_per_cm3": 3.8e+20, "valence_top_at": "zone-boundary point k = (0, 0, 1)", "distance_to_the_next_valence_band_eV": 0.0}, "ground_state": {"method": "r²SCAN", "program": "dft", "energy_above_hull_meV_per_atom": 34, "magnetic_order": "none"}, "notes_on_the_results": {"notes": ["Two bands meet at the valence top, to within 5 meV."], "on_the_method": {"known_error": "We have no test on bands as narrow as its holes', whose masses depend strongly on the functional, and whose real carriers often hop as small polarons."}}, "run_times": {"this_property": ["r²SCAN single point with band energies, 2 runs (9 atoms, 75 k-points): 10 s (bands at 40 k-points) and 12 s (bands at 116 k-points) on 4 vCPUs (Intel Xeon).", "r²SCAN single point with band energies, 4 runs (9 atoms, 75 k-points): from 4 s (bands at 248 k-points) to 12 s (bands at 320 k-points) on 16 vCPUs, summing to 30 s.", "BoltzTraP2, band interpolation and Boltzmann transport (9 atoms, 4 bands, 580 irreducible k-points): 16 s on 4 vCPUs (AMD EPYC).", "Together these used 11 vCPU-minutes."]}}